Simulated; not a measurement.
{"formula": "Pd2PtP", "space_group": "Pnma", "property": "orbital make-up of the electronic states", "method": {"name": "r²SCAN, with Löwdin's projections of the states", "program": "our DFT code", "known_error": "In our tests on 61 crystals, our DFT code and VASP agreed within 0.05 eV on a centre and 1 point on a share nine times in ten, but another choice of orbitals often changes a share by 10 to 60% of itself, and typically moves a centre by 0.1 eV, or by 0.3 for an early metal's d and 0.7 for a metal's p."}, "notes": ["Our DFT code projects the states on free atoms' orbitals, made orthogonal by Löwdin's method, and our own script averages over energy, so counts and shares are approximate.", "A shell's centre is the mean energy of the middle 80% of its filled states, over all its element's atoms, and its marks are the means around their 10% and 90% points. Its count includes its share of the bonds, so a formally empty shell has one too.", "Energies are from the Fermi level, and states are counted down to −12 eV, or −17 for P 3p. A shell may have gaps between its marks, so its centre is a mean and needn't be a level. Weight in a distant band can pull a mark far out, and the centre too.", "Densities of states are of both spins, and are converged to about 5%, except beside narrow peaks and in dips. Those at the Fermi level are averaged over about 0.1 eV, so beside a steep edge they take in its tail.", "The rest of the states lies in shells that aren't named, such as most elements' outer s, or in no orbital, as between the atoms. Most metals' empty p shells aren't projected on, so their neighbours' counts and shares take in part of that weight.", "These states are calculated without spin–orbit coupling, which would split Pt 5d."], "values": {"filled_shells": {"Pd 4d": {"electrons_per_atom": 9.2, "centre_eV": -3.46, "lower_mark_eV": -5.8, "upper_mark_eV": -1.6}, "Pt 5d": {"electrons_per_atom": 8.9, "centre_eV": -3.62, "lower_mark_eV": -6.3, "upper_mark_eV": -1.4}, "P 3p": {"electrons_per_atom": 3.4, "centre_eV": -6.22, "lower_mark_eV": -8.0, "upper_mark_eV": -1.7}}, "states_at_the_fermi_level_per_eV_per_atom": 0.37, "mean_states_per_eV_per_atom_in_ranges_from_the_fermi_level": {"−1.5 to 0 eV": 0.52, "−0.3 to 0 eV": 0.35, "0 to 0.3 eV": 0.41, "0 to 1.5 eV": 0.41}, "shares_at_the_fermi_level_percent": {"Pd 4d": 32, "P 3p": 22, "Pt 5d": 22, "the rest": 23}, "states_at_the_fermi_level_per_eV_per_atom_of_its_element": {"Pd 4d": 0.24, "Pt 5d": 0.32, "P 3p": 0.33}}, "structure": {"cell": {"a": 5.77, "b": 7.64, "c": 5.386}, "sites": [["Pd", "8d", 0.176, 0.0651, 0.1746], ["Pt", "4c", 0.0202, 0.25, 0.6321], ["P", "4c", 0.3856, 0.25, 0.4688]], "relaxed_in": "r²SCAN", "starting_structure": "a calculated one from the Alexandria database"}, "ground_state": {"method": "r²SCAN", "program": "our DFT code", "energy_above_hull_meV_per_atom": 27, "magnetic_order": "none"}, "notes_on_the_results": {"notes": ["Within 1.5 eV of the Fermi level the density of states, per eV and atom and averaged over about 0.1 eV, is highest (1.40) at the lower end of that range. Within 1.5 eV of the Fermi level it is lowest (0.27) at +0.65 eV."]}, "run_times": {"this_property": ["Our DFT code, r²SCAN single point with density of states (16 atoms, 210 k-points, 1,296-point k-mesh for the density of states): 74 s on 16 vCPUs (Intel Xeon)."]}}